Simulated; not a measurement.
{"series": "Wet etching of Ti(NH₂)₃–NHTi(NH₂)₃, with 3 further water molecules", "what_changes": "the etchant", "about": "These values are gathered from the members' own records, and the series may have further members that aren't given here. A pair of members is compared in the methods that have both. The methods disagree on it if two put it in opposite orders, each by more than any stated margin, and it's otherwise too close to tell if one is within that margin. Signs are counted likewise. A percentage is null where the mean size is within the margin. Agreement between methods doesn't show that they're right.", "quantities": [{"quantity": "the free-energy barrier at 25 °C, in kJ/mol, as the largest rise from the separate reactants, their complex or an intermediate", "methods_and_checks": ["Each cluster is a free molecule, whose name gives the bond that breaks after a dash, or as atoms 1 and 2 of its SMILES, and one step's rate isn't a film's etch rate. The functionals' values are def2-TZVPD single points by PySCF 2.15.1, in SMD water unless another continuum is named, on B3LYP-D4's structures, which a learned potential proposed, and with B3LYP-D4's vibrations. Any CCSD(T) is Psi4 1.11's DLPNO, with MP2's correction to the basis limit and ωB97M-V's solvation. The separate reactants are the cluster alone, and the etchant with its waters, each at 1 mol/L but for water, which is pure. Every method's barrier is along the path whose top is the lowest found by ωB97M-V, though it may start from a minimum beside that path, and every method's highest free energy is on that same path, which needn't be the lowest by the other methods. These calculations missed their check against measurements. ωB97M-V's barriers are 13 kJ/mol (17%) off on average for molecules in water, and order 49 of 53 clearly different pairs rightly, but its differences are about as far off as the measured ones are large. Against films' etch rates it's 27 kJ/mol (30%) off for Si, Ge and their compounds, and 44 (54%) too low for metals' oxides. It orders only 24 of 35 clear pairs of films rightly, and wrongly makes nitride faster than silica in dilute HF, and Ge slower than Si in H₂O₂.", "A metal starts with at most four neighbours here, fewer than it has in many solids, and so may react far more easily than its film. Its levels include its uptake of water, which is taken to be fast, so they aren't like for like with a nonmetal's. It can take up only the case's own few waters, which it shares with any second metal, so it may still have too few.", {"for": ["OH⁻", "H₃O⁺ (hydrolysis)"], "about": "Water's own path also runs in such a bath, so a barrier above water's doesn't mean that this etchant slows the step."}, {"for": ["HF with H₃O⁺"], "about": "The etchant's parts start together, and the cost of bringing them together from a dilute bath is left out."}], "members": [{"member": "water", "note": "Hydrolysis. The cluster's form has N(Ti)(Ti) and NH₃(Ti) in place of the named form's NH(Ti)(Ti) and NH₂(Ti), since none was found that is clearly lower by ωB97M-V.", "ωB97M-V": 29.9, "PBE0-D3(BJ)": 26.4, "r²SCAN-D4": 22.0, "LC-ωPBE-D3(BJ)": 31.0, "ωB97M-V in C-PCM": 32.5}, {"member": "OH⁻", "note": "Hydrolysis. The cluster's form has N(Ti)(Ti) and NH₃(Ti) in place of the named form's NH(Ti)(Ti) and NH₂(Ti), since none was found that is clearly lower by ωB97M-V.", "ωB97M-V": 32.8, "PBE0-D3(BJ)": 27.1, "r²SCAN-D4": 28.1, "LC-ωPBE-D3(BJ)": 31.1, "ωB97M-V in C-PCM": 27.5}, {"member": "H₃O⁺ (hydrolysis)", "note": "Hydrolysis. The cluster's form has N(Ti)(Ti) and NH₃(Ti) in place of the named form's NH(Ti)(Ti) and NH₂(Ti), since none was found that is clearly lower by ωB97M-V.", "ωB97M-V": 49.3, "PBE0-D3(BJ)": 42.7, "r²SCAN-D4": 37.7, "LC-ωPBE-D3(BJ)": 51.1, "ωB97M-V in C-PCM": 49.2}, {"member": "HF", "note": "Binding first. The cluster's form has N(Ti)(Ti) and NH₃(Ti) in place of the named form's NH(Ti)(Ti) and NH₂(Ti), since none was found that is clearly lower by ωB97M-V.", "ωB97M-V": 40.8, "PBE0-D3(BJ)": 40.8, "r²SCAN-D4": 39.5, "LC-ωPBE-D3(BJ)": 49.4, "ωB97M-V in C-PCM": 29.3}, {"member": "F⁻", "note": "Binding first. The cluster's form has N(Ti)(Ti) and NH₃(Ti) in place of the named form's NH(Ti)(Ti) and NH₂(Ti), since none was found that is clearly lower by ωB97M-V. Its record lists a doubt.", "ωB97M-V": 37.9, "PBE0-D3(BJ)": 31.9, "r²SCAN-D4": 31.3, "LC-ωPBE-D3(BJ)": 39.2, "ωB97M-V in C-PCM": 31.3}, {"member": "HF₂⁻", "note": "Binding first. The cluster's form has N(Ti)(Ti) and NH₃(Ti) in place of the named form's NH(Ti)(Ti) and NH₂(Ti), since none was found that is clearly lower by ωB97M-V. Its record lists a doubt.", "ωB97M-V": 41.5, "PBE0-D3(BJ)": 39.1, "r²SCAN-D4": 38.5, "LC-ωPBE-D3(BJ)": 50.3, "ωB97M-V in C-PCM": 34.8}, {"member": "HF with H₃O⁺", "note": "Binding first. Its zero leaves out the coming together of HF and H₃O⁺ from a dilute bath, whose free energy is +21 kJ/mol by ωB97M-V at 1 mol/L, from three waters round each. The cluster's form has N(Ti)(Ti) and NH₃(Ti) in place of the named form's NH(Ti)(Ti) and NH₂(Ti), since none was found that is clearly lower by ωB97M-V.", "ωB97M-V": 50.0, "PBE0-D3(BJ)": 44.6, "r²SCAN-D4": 43.6, "LC-ωPBE-D3(BJ)": 51.8, "ωB97M-V in C-PCM": 51.6}, {"member": "H₃PO₄", "note": "Binding first. The cluster's form has N(Ti)(Ti) and NH₃(Ti) in place of the named form's NH(Ti)(Ti) and NH₂(Ti), since none was found that is clearly lower by ωB97M-V.", "ωB97M-V": 56.6, "PBE0-D3(BJ)": 49.2, "r²SCAN-D4": 46.3, "LC-ωPBE-D3(BJ)": 58.1, "ωB97M-V in C-PCM": 48.0}, {"member": "HO₂⁻, keeping its O–O bond", "note": "Binding first. The cluster's form has N(Ti)(Ti) and NH₃(Ti) in place of the named form's NH(Ti)(Ti) and NH₂(Ti), since none was found that is clearly lower by ωB97M-V.", "ωB97M-V": 45.9, "PBE0-D3(BJ)": 37.0, "r²SCAN-D4": 38.4, "LC-ωPBE-D3(BJ)": 45.8, "ωB97M-V in C-PCM": 34.7}], "agreement": {"margin": 4.0, "all methods": {"on_each_member's_sign": {"agree": 9, "disagree": 0}, "on_each_pair's_order": {"agree": 15, "disagree": 2, "too_close_to_tell": 19}}, "PBE0-D3(BJ) against ωB97M-V": {"on_each_member's_sign": {"agree": 9, "disagree": 0}, "on_each_pair's_order": {"agree": 25, "disagree": 0, "too_close_to_tell": 11}, "mean_difference": -5.1, "mean_absolute_difference_as_percent_of_the_mean_size": 11.9, "mean_absolute_difference_in_changes_between_members_as_percent_of_their_mean_size": 30.8}, "r²SCAN-D4 against ωB97M-V": {"on_each_member's_sign": {"agree": 9, "disagree": 0}, "on_each_pair's_order": {"agree": 24, "disagree": 0, "too_close_to_tell": 12}, "mean_difference": -6.59, "mean_absolute_difference_as_percent_of_the_mean_size": 15.4, "mean_absolute_difference_in_changes_between_members_as_percent_of_their_mean_size": 37.9}, "LC-ωPBE-D3(BJ) against ωB97M-V": {"on_each_member's_sign": {"agree": 9, "disagree": 0}, "on_each_pair's_order": {"agree": 24, "disagree": 1, "too_close_to_tell": 11}, "mean_difference": 2.57, "mean_absolute_difference_as_percent_of_the_mean_size": 6.9, "mean_absolute_difference_in_changes_between_members_as_percent_of_their_mean_size": 37.6}, "ωB97M-V in C-PCM against ωB97M-V": {"on_each_member's_sign": {"agree": 9, "disagree": 0}, "on_each_pair's_order": {"agree": 20, "disagree": 0, "too_close_to_tell": 16}, "mean_difference": -5.09, "mean_absolute_difference_as_percent_of_the_mean_size": 14.1, "mean_absolute_difference_in_changes_between_members_as_percent_of_their_mean_size": 60.8}}}, {"quantity": "the path's highest free energy above the separate reactants at 25 °C, in kJ/mol", "methods_and_checks": ["Each cluster is a free molecule, whose name gives the bond that breaks after a dash, or as atoms 1 and 2 of its SMILES, and one step's rate isn't a film's etch rate. The functionals' values are def2-TZVPD single points by PySCF 2.15.1, in SMD water unless another continuum is named, on B3LYP-D4's structures, which a learned potential proposed, and with B3LYP-D4's vibrations. Any CCSD(T) is Psi4 1.11's DLPNO, with MP2's correction to the basis limit and ωB97M-V's solvation. The separate reactants are the cluster alone, and the etchant with its waters, each at 1 mol/L but for water, which is pure. Every method's barrier is along the path whose top is the lowest found by ωB97M-V, though it may start from a minimum beside that path, and every method's highest free energy is on that same path, which needn't be the lowest by the other methods. These calculations missed their check against measurements. ωB97M-V's barriers are 13 kJ/mol (17%) off on average for molecules in water, and order 49 of 53 clearly different pairs rightly, but its differences are about as far off as the measured ones are large. Against films' etch rates it's 27 kJ/mol (30%) off for Si, Ge and their compounds, and 44 (54%) too low for metals' oxides. It orders only 24 of 35 clear pairs of films rightly, and wrongly makes nitride faster than silica in dilute HF, and Ge slower than Si in H₂O₂.", "A metal starts with at most four neighbours here, fewer than it has in many solids, and so may react far more easily than its film. Its levels include its uptake of water, which is taken to be fast, so they aren't like for like with a nonmetal's. It can take up only the case's own few waters, which it shares with any second metal, so it may still have too few.", {"for": ["OH⁻", "H₃O⁺ (hydrolysis)"], "about": "Water's own path also runs in such a bath, so a barrier above water's doesn't mean that this etchant slows the step."}, {"for": ["HF with H₃O⁺"], "about": "The etchant's parts start together, and the cost of bringing them together from a dilute bath is left out."}], "members": [{"member": "water", "ωB97M-V": -359.4, "PBE0-D3(BJ)": -340.5, "r²SCAN-D4": -368.2, "LC-ωPBE-D3(BJ)": -390.2, "ωB97M-V in C-PCM": -309.8}, {"member": "OH⁻", "ωB97M-V": -299.8, "PBE0-D3(BJ)": -276.9, "r²SCAN-D4": -305.7, "LC-ωPBE-D3(BJ)": -322.8, "ωB97M-V in C-PCM": -228.5}, {"member": "H₃O⁺ (hydrolysis)", "ωB97M-V": -460.7, "PBE0-D3(BJ)": -443.0, "r²SCAN-D4": -462.4, "LC-ωPBE-D3(BJ)": -493.6, "ωB97M-V in C-PCM": -451.8}, {"member": "HF", "ωB97M-V": -381.5, "PBE0-D3(BJ)": -358.2, "r²SCAN-D4": -377.3, "LC-ωPBE-D3(BJ)": -413.1, "ωB97M-V in C-PCM": -352.1}, {"member": "F⁻", "ωB97M-V": -249.8, "PBE0-D3(BJ)": -231.9, "r²SCAN-D4": -254.6, "LC-ωPBE-D3(BJ)": -274.8, "ωB97M-V in C-PCM": -207.6}, {"member": "HF₂⁻", "ωB97M-V": -314.5, "PBE0-D3(BJ)": -293.5, "r²SCAN-D4": -315.4, "LC-ωPBE-D3(BJ)": -342.5, "ωB97M-V in C-PCM": -293.2}, {"member": "HF with H₃O⁺", "ωB97M-V": -502.2, "PBE0-D3(BJ)": -479.1, "r²SCAN-D4": -486.1, "LC-ωPBE-D3(BJ)": -542.3, "ωB97M-V in C-PCM": -494.9}, {"member": "H₃PO₄", "ωB97M-V": -447.8, "PBE0-D3(BJ)": -433.7, "r²SCAN-D4": -440.7, "LC-ωPBE-D3(BJ)": -492.5, "ωB97M-V in C-PCM": -413.3}, {"member": "HO₂⁻, keeping its O–O bond", "ωB97M-V": -274.8, "PBE0-D3(BJ)": -263.1, "r²SCAN-D4": -282.7, "LC-ωPBE-D3(BJ)": -301.8, "ωB97M-V in C-PCM": -227.1}], "agreement": {"margin": 4.0, "all methods": {"on_each_member's_sign": {"agree": 9, "disagree": 0}, "on_each_pair's_order": {"agree": 34, "disagree": 0, "too_close_to_tell": 2}}, "PBE0-D3(BJ) against ωB97M-V": {"on_each_member's_sign": {"agree": 9, "disagree": 0}, "on_each_pair's_order": {"agree": 36, "disagree": 0}, "mean_difference": 19.0, "mean_absolute_difference_as_percent_of_the_mean_size": 5.2, "mean_absolute_difference_in_changes_between_members_as_percent_of_their_mean_size": 4.5}, "r²SCAN-D4 against ωB97M-V": {"on_each_member's_sign": {"agree": 9, "disagree": 0}, "on_each_pair's_order": {"agree": 36, "disagree": 0}, "mean_difference": -0.289, "mean_absolute_difference_as_percent_of_the_mean_size": 1.7, "mean_absolute_difference_in_changes_between_members_as_percent_of_their_mean_size": 8.7}, "LC-ωPBE-D3(BJ) against ωB97M-V": {"on_each_member's_sign": {"agree": 9, "disagree": 0}, "on_each_pair's_order": {"agree": 35, "disagree": 0, "too_close_to_tell": 1}, "mean_difference": -31.5, "mean_absolute_difference_as_percent_of_the_mean_size": 8.6, "mean_absolute_difference_in_changes_between_members_as_percent_of_their_mean_size": 7.6}, "ωB97M-V in C-PCM against ωB97M-V": {"on_each_member's_sign": {"agree": 9, "disagree": 0}, "on_each_pair's_order": {"agree": 35, "disagree": 0, "too_close_to_tell": 1}, "mean_difference": 34.7, "mean_absolute_difference_as_percent_of_the_mean_size": 9.5, "mean_absolute_difference_in_changes_between_members_as_percent_of_their_mean_size": 23.0}}}, {"quantity": "the free energy of the whole reaction with the neutral reagent, between separate molecules with no explicit water at 25 °C, in kJ/mol", "methods_and_checks": ["Each cluster is a free molecule, whose name gives the bond that breaks after a dash, or as atoms 1 and 2 of its SMILES, and one step's rate isn't a film's etch rate. The functionals' values are def2-TZVPD single points by PySCF 2.15.1, in SMD water unless another continuum is named, on B3LYP-D4's structures, which a learned potential proposed, and with B3LYP-D4's vibrations. Any CCSD(T) is Psi4 1.11's DLPNO, with MP2's correction to the basis limit and ωB97M-V's solvation. The separate reactants are the cluster alone, and the etchant with its waters, each at 1 mol/L but for water, which is pure.", "Against eight measured equilibria, ωB97M-V's net reactions are 28 kJ/mol (109%) too favourable for the four in which HF replaces a borate's OH, and 6 (47%) off on average for the rest.", {"for": ["HF"], "about": "Against the NBS tables (Wagman et al., J. Phys. Chem. Ref. Data 11, Suppl. 2, 1982), ωB97M-V in SMD hydrates a lone HF 14 kJ/mol (43%) too weakly, and a water 4 kJ/mol (16%) too strongly, which by itself makes the side with HF too high."}], "members": [{"member": "water", "note": "The form of [NH2][Ti]([NH2])([NH2])[NH][Ti]([NH2])([NH2])[NH2] that is used has N(Ti)(Ti) and NH₃(Ti) in place of the named form's NH(Ti)(Ti) and NH₂(Ti), since none was found that is clearly lower by ωB97M-V. The form of [NH2][Ti]([NH2])([NH2])[OH] that is used has NH₃(Ti) and O(Ti) in place of the named form's NH₂(Ti) and OH(Ti), since none was found that is clearly lower by ωB97M-V.", "ωB97M-V": -93.4, "PBE0-D3(BJ)": -85.6, "r²SCAN-D4": -88.4, "LC-ωPBE-D3(BJ)": -100.4, "CCSD(T)": -78.3, "ωB97M-V in C-PCM": -88.3}, {"member": "HF", "note": "The form of [NH2][Ti]([NH2])([NH2])[NH][Ti]([NH2])([NH2])[NH2] that is used has N(Ti)(Ti) and NH₃(Ti) in place of the named form's NH(Ti)(Ti) and NH₂(Ti), since none was found that is clearly lower by ωB97M-V.", "ωB97M-V": -100.0, "PBE0-D3(BJ)": -91.4, "r²SCAN-D4": -94.9, "LC-ωPBE-D3(BJ)": -103.6, "CCSD(T)": -54.6, "ωB97M-V in C-PCM": -99.6}, {"member": "H₃PO₄", "note": "The form of [NH2][Ti]([NH2])([NH2])[NH][Ti]([NH2])([NH2])[NH2] that is used has N(Ti)(Ti) and NH₃(Ti) in place of the named form's NH(Ti)(Ti) and NH₂(Ti), since none was found that is clearly lower by ωB97M-V. The form of [NH2][Ti]([NH2])([NH2])[O]P(=O)(O)O that is used has NH₃(Ti) and O(P) in place of the named form's NH₂(Ti) and OH(P), since none was found that is clearly lower by ωB97M-V.", "ωB97M-V": -118.3, "PBE0-D3(BJ)": -115.8, "r²SCAN-D4": -115.4, "LC-ωPBE-D3(BJ)": -129.3, "CCSD(T)": -83.1, "ωB97M-V in C-PCM": -98.9}, {"member": "HCl", "note": "The form of [NH2][Ti]([NH2])([NH2])[NH][Ti]([NH2])([NH2])[NH2] that is used has N(Ti)(Ti) and NH₃(Ti) in place of the named form's NH(Ti)(Ti) and NH₂(Ti), since none was found that is clearly lower by ωB97M-V.", "ωB97M-V": -95.5, "PBE0-D3(BJ)": -92.8, "r²SCAN-D4": -90.9, "LC-ωPBE-D3(BJ)": -95.3, "CCSD(T)": -59.7, "ωB97M-V in C-PCM": -93.9}, {"member": "H₂O₂, keeping its O–O bond", "note": "The form of [NH2][Ti]([NH2])([NH2])[NH][Ti]([NH2])([NH2])[NH2] that is used has N(Ti)(Ti) and NH₃(Ti) in place of the named form's NH(Ti)(Ti) and NH₂(Ti), since none was found that is clearly lower by ωB97M-V.", "ωB97M-V": -51.8, "PBE0-D3(BJ)": -43.0, "r²SCAN-D4": -53.4, "LC-ωPBE-D3(BJ)": -48.7, "CCSD(T)": -11.8, "ωB97M-V in C-PCM": -55.4}], "agreement": {"margin": 4.0, "all methods": {"on_each_member's_sign": {"agree": 5, "disagree": 0}, "on_each_pair's_order": {"agree": 6, "disagree": 3, "too_close_to_tell": 1}}, "PBE0-D3(BJ) against ωB97M-V": {"on_each_member's_sign": {"agree": 5, "disagree": 0}, "on_each_pair's_order": {"agree": 8, "disagree": 0, "too_close_to_tell": 2}, "mean_difference": 6.08, "mean_absolute_difference_as_percent_of_the_mean_size": 6.6, "mean_absolute_difference_in_changes_between_members_as_percent_of_their_mean_size": 13.3}, "r²SCAN-D4 against ωB97M-V": {"on_each_member's_sign": {"agree": 5, "disagree": 0}, "on_each_pair's_order": {"agree": 8, "disagree": 0, "too_close_to_tell": 2}, "mean_difference": 3.2, "mean_absolute_difference_as_percent_of_the_mean_size": 4.2, "mean_absolute_difference_in_changes_between_members_as_percent_of_their_mean_size": 11.1}, "LC-ωPBE-D3(BJ) against ωB97M-V": {"on_each_member's_sign": {"agree": 5, "disagree": 0}, "on_each_pair's_order": {"agree": 8, "disagree": 0, "too_close_to_tell": 2}, "mean_difference": -3.66, "mean_absolute_difference_as_percent_of_the_mean_size": 5.4, "mean_absolute_difference_in_changes_between_members_as_percent_of_their_mean_size": 25.4}, "CCSD(T) against ωB97M-V": {"on_each_member's_sign": {"agree": 5, "disagree": 0}, "on_each_pair's_order": {"agree": 7, "disagree": 2, "too_close_to_tell": 1}, "mean_difference": 34.3, "mean_absolute_difference_as_percent_of_the_mean_size": 37.4, "mean_absolute_difference_in_changes_between_members_as_percent_of_their_mean_size": 46.8}, "ωB97M-V in C-PCM against ωB97M-V": {"on_each_member's_sign": {"agree": 5, "disagree": 0}, "on_each_pair's_order": {"agree": 8, "disagree": 0, "too_close_to_tell": 2}, "mean_difference": 4.58, "mean_absolute_difference_as_percent_of_the_mean_size": 6.6, "mean_absolute_difference_in_changes_between_members_as_percent_of_their_mean_size": 36.3}}}]}